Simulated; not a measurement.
{"formula": "KLaGeSe4", "space_group": "P2_1", "property": "Bader charges", "method": {"name": "r²SCAN+rVV10, with Bader's analysis of the density", "program": "our DFT code", "known_error": "In our tests on over 100 crystals, our DFT code's and VASP's mean charges of an element differed by 0.01 e in the median, and by about 0.3 e at most, in perchlorates, where our DFT code's match a calculation with all the electrons."}, "notes": ["A Bader charge is not an oxidation state: in a salt it's usually smaller, and in an alloy it also counts how the atoms share the space.", "Our own script averages the atoms' charges, and gives any maximum of the density on a bond between two like atoms of a non-metal or metalloid to those atoms.", "The remaining notes are on the crystal's structure and ground state.", "The gap in r²SCAN+rVV10 is typically 20 to 30% too narrow, by our tests."], "values": {"mean_charges_e": {"K": 0.84, "La": 1.87, "Ge": 1.0, "Se": -0.93}, "mean_basin_volumes_Å3": {"K": 22.2, "La": 22.1, "Ge": 14.8, "Se": 36.8}}, "structure": {"cell": {"a": 6.903, "b": 7.039, "c": 8.914, "beta": 107.88}, "sites": [["K", "2a", 0.2432, 0, 0.4375], ["La", "2a", 0.2673, 0.0075, 0.9447], ["Ge", "2a", 0.2837, 0.4773, 0.1867], ["Se", "2a", 0.0844, 0.4312, 0.9218], ["Se", "2a", 0.0863, 0.4733, 0.3558], ["Se", "2a", 0.4707, 0.7332, 0.7632], ["Se", "2a", 0.4889, 0.7506, 0.2236]], "relaxed_in": "r²SCAN+rVV10", "starting_structure": "a calculated one from the Materials Project"}, "ground_state": {"method": "r²SCAN+rVV10", "program": "our DFT code", "energy_above_hull_meV_per_atom": 0, "magnetic_order": "none"}, "run_times": {"this_property": ["Our DFT code, r²SCAN+rVV10 single point with Bader charges (14 atoms, 96 k-points): 26 s on 16 vCPUs (AMD EPYC)."]}}